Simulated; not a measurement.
{"formula": "Cs3Sb", "space_group": "P6_3/mmc", "property": "Bader charges", "method": {"name": "r²SCAN+rVV10, with Bader's analysis of the density", "program": "our DFT code", "known_error": "In our tests on over 100 crystals, our DFT code's and VASP's mean charges of an element differed by 0.01 e in the median, and by about 0.3 e at most, in perchlorates, where our DFT code's match a calculation with all the electrons."}, "notes": ["A Bader charge is not an oxidation state: in a salt it's usually smaller, and in an alloy it also counts how the atoms share the space.", "Our own script averages the atoms' charges, and gives any maximum of the density on a bond between two like atoms of a non-metal or metalloid to those atoms.", "The values leave out spin–orbit coupling."], "caution": "The crystal's structure or ground state is in some doubt; see the notes after the results.", "values": {"mean_charges_e": {"Cs": 0.63, "Sb": -1.9}, "mean_basin_volumes_Å3": {"Cs": 45.2, "Sb": 72.4}}, "structure": {"cell": {"a": 6.547, "c": 11.599}, "sites": [["Cs", "2b", 0, 0, 0.25], ["Cs", "4f", "1/3", "2/3", 0.5843], ["Sb", "2c", "1/3", "2/3", 0.25]], "relaxed_in": "r²SCAN+rVV10", "starting_structure": "a calculated one from the Open Quantum Materials Database"}, "ground_state": {"method": "r²SCAN+rVV10", "program": "our DFT code", "energy_above_hull_meV_per_atom": 29, "magnetic_order": "none"}, "notes_on_the_results": {"notes": ["The basins leave out 3% of the cell, where the density is under 0.001 electrons per bohr³.", "The remaining notes are on the crystal's structure and ground state.", "The crystal lies 29 meV per atom above another structure of this formula, one from our own calculations in space group Pmmn.", "Another structure of this formula, one from the Materials Project in space group Fm-3m, lies 23 meV per atom below the crystal.", "In r²SCAN+rVV10, a gap as narrow as this crystal's is often half the real one, or less."]}, "run_times": {"this_property": ["Our DFT code, r²SCAN+rVV10 single point with Bader charges (8 atoms, 144 k-points): 32 s on 4 vCPUs (Intel Xeon)."]}}